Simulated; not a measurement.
{"formula": "Rb3LaNp2O9", "space_group": "P-3m1", "property": "magnetic ordering temperature, exchange couplings and magnons", "method": {"name": "r²SCAN+U (U = 1 eV on Np) fit to collinear orders' energies, with a classical Monte Carlo", "program": "The DFT code and UppASD 6.0.2", "known_error": "Our tests had too few crystals with such spins to give its error."}, "notes": ["The couplings are from the energies of collinear orders, with the relaxed crystal held. 12 runs were made, in cells of up to 30 atoms. The k-meshes have 18 to 36 points.", "The Curie–Weiss temperature is much rougher than an ordering temperature, and can have the wrong sign where couplings compete.", "With the same couplings, quantum spins S would have mean-field and Curie–Weiss temperatures (S + 1)/S times as large as these classical ones.", "With a U the couplings and magnons may still be too strong. Classical spins order too low, which can hide that in the temperature.", "The remaining notes are on the crystal's structure and ground state.", "The ground state's moments on neptunium are the spins alone, without the orbital moments that spin–orbit coupling brings. The real moments on neptunium, and their order, may be quite different, or they may vanish.", "With spin–orbit coupling a gap in r²SCAN+U is usually too narrow, so it needn't be nearer the real one than the gap without.", "r²SCAN+U can choose the wrong magnetic order, or give one to a crystal that really has none."], "caution": "Some of these results are doubtful; see the notes after them.", "structure": {"cell": {"a": 6.184, "c": 7.595}, "sites": [["Rb", "1a", 0, 0, 0], ["Rb", "2d", "1/3", "2/3", 0.3358], ["La", "1b", 0, 0, 0.5], ["Np", "2d", "1/3", "2/3", 0.8409], ["O", "3e", 0.5, 0, 0], ["O", "6i", 0.1803, 0.8197, 0.6874]], "relaxed_in": "r²SCAN+U (U = 1 eV on Np)", "starting_structure": "a calculated one from the Alexandria database"}, "values": {"neel_temperature_K": null}, "ground_state": {"method": "r²SCAN+U", "program": "dft", "energy_above_hull_meV_per_atom": 25, "magnetic_order": "antiferromagnetic"}, "notes_on_the_results": {"notes": ["Because of the f moments of Np, none of the figures below is given as a value.", "They are fitted to E = −Σ J e·e over pairs of unit vectors, so a positive J favours parallel spins. There are 5 couplings, out to 7.6 Å, which take in those of longer bonds. Of the couplings, 4 are too small to tell from none, and taken as none. The fit misses the energies by 0.58 meV per spin, where those energies span 22 meV per spin. So large a misfit could hide weak couplings that matter, so the results are rough. The spins are Np 1.0 μB, by the orders' net moments. Spin–orbit coupling is left out, and the functional describes the f moments of Np badly, so what follows may be far from the truth.", "The chief couplings in meV, each with the first atom's number of such neighbours and how their spins lie: Np–Np −6.98 (3 at 4.31 Å, opposed).", "All of one atom's couplings add up to: Np +21.0 meV. In such a sum each counts as positive where it favours this order. In the model, parallel spins lie 21 meV per spin above this order, with the structure held.", "In the model this order is stable against every small turn, so no spiral, canting or other order lies lower.", "In a classical Monte Carlo (UppASD) it orders at 29 K, against 81 K in mean field. In one direction its order has next to no stiffness, since its layers or chains are hardly coupled or since couplings cancel, and a lone layer or chain of such spins never quite orders. So the Monte Carlo's figure is only an estimate: the temperature at which the order spreads across the finite sample that was simulated, or across one of its layers. Whether and where the real crystal orders would depend on its anisotropy and on quantum fluctuations, which are left out. The Curie–Weiss temperature is −81 K for these classical spins.", "Magnons, by UppASD's linear spin-wave theory without anisotropy: their band is 42 meV wide, and long waves travel at 16 km/s in the fastest direction. The long waves' speed in the slowest direction couldn't be settled."]}, "run_times": {"this_property": ["r²SCAN+U single point, 2 runs (15 atoms, 36 k-points, spin-polarised): 24 to 36 s each on 4 vCPUs (Intel Xeon).", "r²SCAN+U single point, 10 runs (30 atoms, spin-polarised): from 9 s (36 k-points) to 32 s (18 k-points) on 16 vCPUs, summing to 3.5 min.", "UppASD, classical Heisenberg Monte Carlo temperature scan with the model's ground state and spin waves (2 spins and 3 couplings per cell, supercells of some thousands of spins): 24 s on 16 vCPUs (AMD EPYC).", "Together these used 67 vCPU-minutes."]}}